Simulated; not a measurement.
{"formula": "Cs11Tl6Cl29", "space_group": "C2/m", "property": "band gap", "method": {"name": "HSE06, without phonons or spin–orbit coupling, but for the values that name the coupling", "program": "dft", "known_error": "In our tests on 150 semiconductors to which it gave 1 to 4 eV, HSE06 missed the measured gap by 0.3 eV on average, and was up to about 1 eV too narrow in ionic ones."}, "notes": ["The change that spin–orbit coupling makes to the gap is from HSE06 made self-consistent with it.", "Coordinates of k are in the reciprocal axes of the conventional cell."], "structure": {"cell": {"a": 42.363, "b": 7.409, "c": 9.186, "beta": 90.72}, "sites": [["Cs", "2a", 0, 0, 0], ["Cs", "4i", 0.0971, 0, 0.3453], ["Cs", "4i", 0.2146, 0, 0.8006], ["Cs", "4i", 0.3193, 0, 0.5559], ["Cs", "4i", 0.3532, 0, 0.0062], ["Cs", "4i", 0.45, 0, 0.3371], ["Tl", "4i", 0.1039, 0, 0.8178], ["Tl", "4i", 0.2288, 0, 0.2953], ["Tl", "4i", 0.4496, 0, 0.8147], ["Cl", "2b", 0, 0.5, 0], ["Cl", "4f", 0.25, 0.25, 0.5], ["Cl", "4i", 0.0525, 0, 0.6852], ["Cl", "4i", 0.144, 0, 0.0168], ["Cl", "4i", 0.1783, 0, 0.4384], ["Cl", "4i", 0.2861, 0, 0.2157], ["Cl", "4i", 0.3969, 0, 0.6727], ["Cl", "8j", 0.0253, 0.2516, 0.3311], ["Cl", "8j", 0.073, 0.2566, 0.0036], ["Cl", "8j", 0.1268, 0.261, 0.6748], ["Cl", "8j", 0.2131, 0.2629, 0.1339]], "relaxed_in": "r²SCAN+rVV10", "starting_structure": "a measured one from the Crystallography Open Database"}, "values": {"band_gap_eV": 2.47, "gap_type": "indirect", "valence_top_at": "zone-boundary point k = (1, 0, −0.5)", "conduction_bottom_at": "Γ", "least_direct_gap_eV": 2.5, "least_direct_gap_at": "Γ", "band_gap_with_spin_orbit_eV": 2.46, "least_direct_gap_with_spin_orbit_eV": 2.5}, "ground_state": {"method": "r²SCAN+rVV10", "program": "dft", "energy_above_hull_meV_per_atom": 0, "band_gap_eV": 1.75, "band_gap_with_spin_orbit_eV": 1.75, "magnetic_order": "none"}, "run_times": {"this_property": ["HSE06 single point with band energies, 2 runs (46 atoms, 6 k-points): 33 s (bands at 1 k-point) and 64 s (bands at 5 k-points) on 32 vCPUs (AMD EPYC).", "HSE06+SOC single point with band energies (46 atoms, 6 k-points, bands at 1 k-point): 4.2 min on 32 vCPUs (AMD EPYC).", "Together these used 3.1 vCPU-hours."]}}